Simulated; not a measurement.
{"formula": "CuSnIrS4", "space_group": "Imma", "property": "refractive index and optical absorption", "method": {"name": "r²SCAN by independent particles, moved to HSE06's gap, without excitons, local fields, phonons or spin–orbit coupling", "program": "dft", "known_error": "In our tests on 54 crystals with direct gaps over 1.2 eV, it missed the refractive index measured below the gap by 3% on average, while Abbe numbers were about a quarter too high, and absorption near the edge was often only half the measured."}, "notes": ["If p, d or f levels of Ir form a band edge, spin–orbit coupling mixes them, which can brighten a weak or forbidden transition, though not one that parity forbids, and can shrink the spread between polarisations.", "The onsets share the error of HSE06's gap. In our tests on nine compounds of Pd, Pt or Ir without moments, none an oxide, fluoride or chloride, HSE06 missed the measured gap by 0.3 eV on average, either way.", "The remaining notes are on the crystal's structure and ground state.", "r²SCAN puts Cu's and Ag's filled d levels too high, so such a compound's gap is typically 0.6 to 1.1 eV too narrow, and can close."], "caution": "Some of these results are doubtful; see the notes after them.", "structure": {"cell": {"a": 7.199, "b": 7.225, "c": 10.12}, "sites": [["Cu", "4e", 0, 0.25, 0.6223], ["Sn", "4c", 0.25, 0.25, 0.25], ["Ir", "4a", 0, 0, 0], ["S", "8h", 0, 0.0011, 0.7647], ["S", "8i", 0.2207, 0.25, 0.0003]], "relaxed_in": "r²SCAN", "starting_structure": "a calculated one from the Alexandria database"}, "values": {"refractive_index_at_long_wavelengths": 3.09, "electronic_permittivity": 9.54, "refractive_index_at_589_nm": 3.64, "refractive_index_at_589_nm_by_polarisation": {"along a": 3.59, "along b": 3.72, "along c": 3.6}, "birefringence_at_long_wavelengths": 0.129, "birefringence_at_589_nm": 0.131, "abbe_number": null, "onset_of_direct_absorption_at_1_per_μm_eV": 1.91, "onset_above_band_gap_eV": 0.37, "onset_of_direct_absorption_at_10_per_μm_eV": 2.44, "direct_absorption_at_589_nm_per_μm": 2.4, "efficiency_of_an_ideal_solar_cell_0.5_μm_thick_by_direct_absorption_percent": 19.4}, "ground_state": {"method": "r²SCAN", "program": "dft", "energy_above_hull_meV_per_atom": 0, "magnetic_order": "none"}, "notes_on_the_results": {"notes": ["Every transition is moved up by 0.58 eV, which makes the least direct gap 1.55 eV, as in HSE06. That is also its band gap, to within 0.02 eV.", "The transition across r²SCAN's least direct gap, at Γ, is forbidden or nearly so: its Kane energy 2|p|²/m is under 0.01 eV. The first transition at that point whose mean Kane energy is 1 eV or more lies 0.62 eV higher.", "Direct absorption that is under 1 per μm, but can still matter in a thick piece, begins at the least direct gap of 1.55 eV.", "Some polarisation reaches 1 per μm at 1.88 eV, and at 1.99 eV all of them do, a spread of 0.12 eV. By axis, it is first reached at 1.91 eV along a, 1.99 eV along b and 1.88 eV along c.", "Up to 9 eV, the mean ε₂, smoothed, has peaks of 12 at 3.4 eV and 11 at 6.1 eV.", "Light of 589 nm lies above the direct gap, so the index there is the real part of a complex one, which we haven't tested and which can change fast with the wavelength. The mean index rises by 0.3255 from 656 to 486 nm, for an Abbe number of 8.1, which doesn't count, since the crystal absorbs at or near those wavelengths.", "Sunlight (AM1.5G) offers 27.7 mA/cm² above the band gap of 1.54 eV, of which a film 500 nm thick on a mirror, with no reflection at its front, absorbs 17.2. With only the radiative loss of a perfect absorber with that gap, a film's efficiency would be 19.4%."]}, "run_times": {"this_property": ["HSE06 single point with band energies (14 atoms, 4×4×4 k-mesh, bands at 2 k-points): 43 s on 16 vCPUs (AMD EPYC).", "r²SCAN single point with independent-particle optics, 2 runs (14 atoms, 5×5×5 k-mesh): 25 s (1 k-point for the optics, 30 empty bands) and 6.1 min (62 empty bands) on 4 vCPUs (AMD EPYC).", "Together these used 38 vCPU-minutes."]}}